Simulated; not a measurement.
{"material": "amorphous SiO₂/largely crystalline HfO₂ with an oxide layer of 75% Ga and 25% Ba", "family": "dipole layers between amorphous silica and largely crystalline hafnia", "design": {"dopant": "Ga", "codopant": "Ba", "share": 25}, "added_cations_1e14_per_cm2": {"Ba": 1.81, "Ga": 5.44}, "method": "Learned potentials made this structure. NEP89 quenched the two films, and PET-MAD relaxed them, and then, with every mass set to 25 u, melted the middle of the stack at 5000 K, held it at 3200 K for 4.5 ps, cooled it to 1400 K in 9 ps and then to 100 K, and relaxed it. r²SCAN at 500 eV (PAW, Γ point, dipole correction) then relaxed it for up to 12 steps, towards 0.12 eV/Å. Atoms tagged 0 stayed where the potentials put them, and those tagged 2 moved as one body. The undoped stacks' and crystalline oxides' values were calculated beforehand in the DFT code, with the same PAW files. A threshold shift is the vacuum step of a blank, which is the same stack with a layer of HfO₂, less this stack's.", "check_against_measurements": "This method missed its check: for six elements, differences between mean shifts were 0.32 V off, where 0.25 was allowed and predicting no change gives 0.44. That supports a large change's direction, and not its size. The other quantities are unchecked. No measured shift was compared for Ba. No measured shift was compared for Ga.", "limits": "There is no silicon channel, gate metal or fixed charge, and the layer was put at the interface by hand. The potentials have no explicit long-range electrostatics. PET-MAD's energies favour large dipoles more than r²SCAN's do, so it probably exaggerates differences between layers. The slab's free faces can set its gap. The melt's height is fixed by an assumed volume for each oxide, which the added thickness mostly repeats.", "note": "This is one small glass. Its step scatters from glass to glass by 0.6 to 1.2 V, depending on the layer, so only the mean of many is a prediction. A state's shares are as the DFT code divides it among the atoms, and another division would give other shares.", "zero_of_the_shifts": "The blank only adds HfO₂ to HfO₂, which should shift nothing, yet its vacuum step lies 0.26 ± 0.05 V from that of the stack with no layer, for an unknown cause. So the zero of these shifts is unsure by about that much, and those from the blank were mostly more negative than the measured ones.", "threshold_shift_of_all_cells_V": {"mean": -0.39, "standard_error": 0.079, "cells": 128, "mean_from_the_stack_with_no_layer": -0.126}, "r2SCAN": {"vacuum_step_hafnia_less_silica_eV": -2.044, "slab_gap_eV": 2.789, "highest_filled_state_shares": {"Si": 0.04, "O": 0.95, "Hf": 0.0, "Ba": 0.01, "Ga": 0.0}, "lowest_empty_state_shares": {"Si": 0.0, "O": 0.48, "Hf": 0.51, "Ba": 0.0, "Ga": 0.01}, "threshold_shift_V": 0.884, "largest_force_left_eV_per_angstrom": 0.117, "dopants": {"Ba": {"effective_coordination_number": 6.38, "oxygen_bond_angstrom": 2.756, "share_of_its_oxygens_on_Si": 0.57, "share_of_its_oxygens_on_Hf": 0.57}, "Ga": {"effective_coordination_number": 3.91, "oxygen_bond_angstrom": 1.846, "share_of_its_oxygens_on_Si": 0.26, "share_of_its_oxygens_on_Hf": 0.68}}, "Si_O_Si_bridges": 43, "oxygens_on_one_Si": 10, "O_O_bonds": 0}, "structure_from_the_learned_potentials": {"cell_angstrom": [10.5, 10.5, 29.0], "elements": "Si Si O O Si O Si O Si Si O O O O O O Si O O Si O O Si O O O O O Si O O O O Si O O Si Si O O Si O Si Si O O Si Si O O O O O O Si O O O O O O O Si O O Si O Si Si O O Si O O O O O O Hf O Hf O O O Hf O O O O O O O Hf O O Hf O O O Hf O Hf Hf Hf Hf O Hf O Hf Hf O Hf O O O O O Hf O O Hf Hf O O Hf Hf O O O O O O O O O Hf Hf O O O Hf O Hf Hf O O Ba Ga O Ba O Ga O Ga O O Ga O O Ga O O Ga", "tags": "0101000011100001110111100100111111100110000111000101011000111001111011102221111221112111112212221111212212212112212121122121211112111222112111121111111111111111111", "positions_angstrom": [[4.026, 0.804, 6.116], [8.722, 4.584, 10.391], [7.85, 9.579, 5.27], [8.041, 5.968, 9.902], [6.425, 9.243, 6.027], [7.815, 1.216, 8.483], [9.622, 6.257, 5.945], [5.628, 2.714, 8.763], [5.266, 8.351, 10.792], [2.766, 2.808, 10.665], [0.901, 5.799, 11.949], [0.784, 2.546, 5.425], [5.471, 4.987, 5.476], [0.204, 5.222, 5.244], [9.85, 6.064, 7.563], [6.102, 7.673, 9.604], [6.958, 2.129, 9.512], [1.773, 9.894, 9.458], [6.724, 6.075, 7.537], [6.652, 6.246, 9.144], [10.177, 4.501, 9.665], [3.349, 4.095, 9.909], [1.593, 4.52, 12.649], [9.876, 7.841, 5.598], [8.093, 5.905, 5.435], [3.731, 9.66, 14.539], [2.8, 4.302, 5.364], [1.184, 4.244, 7.437], [8.152, 9.057, 13.673], [6.706, 1.406, 10.969], [1.453, 6.258, 9.293], [2.282, 1.838, 9.468], [4.694, 7.331, 11.855], [4.697, 4.052, 9.038], [5.626, 5.148, 9.728], [3.598, 0.368, 7.649], [8.024, 10.09, 8.393], [1.0, 6.892, 10.738], [6.917, 8.334, 14.479], [4.524, 2.376, 5.959], [1.084, 0.961, 5.728], [5.212, 10.276, 5.643], [9.383, 9.387, 5.839], [9.329, 8.971, 11.019], [8.685, 4.337, 11.984], [3.993, 2.395, 11.606], [1.238, 4.073, 5.825], [2.177, 0.593, 8.438], [4.113, 4.438, 7.616], [6.118, 9.45, 11.585], [6.049, 7.687, 5.629], [4.068, 9.193, 10.121], [2.629, 0.649, 5.247], [8.284, 9.443, 9.836], [6.374, 0.392, 12.19], [6.734, 9.429, 7.629], [9.28, 9.691, 7.444], [1.032, 0.646, 7.315], [7.911, 3.364, 9.751], [1.484, 3.234, 11.595], [2.062, 7.968, 11.284], [10.432, 10.447, 5.146], [4.257, 4.004, 6.059], [7.582, 0.11, 13.275], [8.43, 6.945, 16.758], [2.597, 9.384, 10.751], [10.13, 7.67, 10.457], [0.467, 5.274, 8.457], [3.485, 0.3, 13.419], [8.491, 8.313, 12.293], [2.707, 10.344, 12.08], [6.55, 6.152, 5.942], [5.509, 9.81, 23.042], [7.975, 8.391, 21.699], [2.96, 9.934, 23.155], [3.876, 6.786, 14.902], [0.856, 6.406, 16.039], [0.29, 1.083, 21.197], [4.638, 3.119, 13.4], [10.482, 9.962, 23.198], [9.811, 1.387, 22.845], [2.712, 1.696, 16.985], [0.296, 8.206, 21.191], [0.376, 3.693, 16.92], [9.578, 4.725, 22.712], [10.175, 10.21, 11.505], [0.415, 1.265, 15.246], [8.865, 2.647, 19.726], [8.443, 10.204, 17.055], [0.238, 4.833, 21.03], [3.071, 6.592, 23.083], [7.999, 4.539, 21.528], [8.636, 1.014, 18.669], [0.575, 3.05, 22.992], [8.444, 6.417, 23.173], [6.731, 9.996, 21.472], [2.578, 6.695, 19.459], [1.209, 2.957, 19.526], [5.221, 5.325, 20.98], [3.825, 4.888, 19.315], [5.539, 1.335, 21.236], [1.22, 7.295, 17.733], [4.214, 8.274, 22.593], [1.904, 3.046, 21.466], [10.343, 10.093, 16.248], [2.727, 8.301, 21.179], [1.616, 9.997, 21.549], [3.841, 3.697, 15.217], [4.266, 1.087, 22.846], [2.023, 1.293, 18.71], [0.122, 0.886, 18.032], [9.636, 8.066, 22.75], [0.384, 6.477, 23.054], [7.331, 6.644, 19.473], [2.804, 4.839, 21.238], [7.74, 9.99, 19.637], [5.792, 1.778, 23.854], [1.712, 2.744, 15.59], [1.445, 8.926, 16.164], [8.662, 2.997, 23.554], [6.94, 6.366, 21.655], [10.112, 4.048, 18.981], [8.05, 0.907, 22.124], [6.374, 8.509, 17.352], [4.334, 4.974, 22.747], [5.33, 1.958, 19.24], [6.611, 2.728, 13.622], [6.814, 1.643, 18.01], [10.174, 8.58, 18.018], [3.49, 3.051, 22.916], [2.002, 9.856, 19.457], [3.565, 2.885, 19.555], [3.203, 5.14, 17.506], [5.563, 6.803, 23.03], [2.744, 1.183, 21.324], [1.698, 6.501, 21.485], [9.696, 5.316, 16.222], [5.218, 8.608, 20.748], [6.022, 4.33, 23.534], [5.649, 4.048, 18.776], [3.724, 8.828, 19.233], [10.47, 5.948, 18.503], [8.156, 8.303, 18.301], [6.851, 2.844, 22.614], [4.337, 0.268, 18.796], [8.484, 4.393, 17.7], [9.893, 1.726, 12.788], [3.065, 8.342, 15.583], [9.406, 9.375, 14.619], [6.055, 0.22, 15.924], [3.2, 4.803, 12.809], [4.352, 6.238, 13.158], [0.98, 3.97, 14.034], [7.472, 4.365, 13.411], [2.948, 1.699, 14.025], [8.553, 4.945, 14.716], [6.781, 7.298, 15.971], [5.081, 0.762, 13.151], [5.966, 5.751, 16.597], [4.236, 5.276, 16.041], [3.432, 8.103, 17.429], [5.696, 5.02, 13.402], [6.962, 5.227, 18.191]]}, "structure_after_r2SCAN": {"cell_angstrom": [10.5, 10.5, 29.0], "elements": "Si Si O O Si O Si O Si Si O O O O O O Si O O Si O O Si O O O O O Si O O O O Si O O Si Si O O Si O Si Si O O Si Si O O O O O O Si O O O O O O O Si O O Si O Si Si O O Si O O O O O O Hf O Hf O O O Hf O O O O O O O Hf O O Hf O O O Hf O Hf Hf Hf Hf O Hf O Hf Hf O Hf O O O O O Hf O O Hf Hf O O Hf Hf O O O O O O O O O Hf Hf O O O Hf O Hf Hf O O Ba Ga O Ba O Ga O Ga O O Ga O O Ga O O Ga", "tags": "0101000011100001110111100100111111100110000111000101011000111001111011102221111221112111112212221111212212212112212121122121211112111222112111121111111111111111111", "positions_angstrom": [[4.026, 0.804, 6.116], [8.739, 4.588, 10.333], [7.85, 9.579, 5.27], [8.058, 6.003, 9.938], [6.425, 9.243, 6.027], [7.815, 1.216, 8.483], [9.622, 6.257, 5.945], [5.628, 2.714, 8.763], [5.344, 8.456, 10.713], [2.81, 2.818, 10.625], [0.942, 5.82, 11.903], [0.784, 2.546, 5.425], [5.471, 4.987, 5.476], [0.204, 5.222, 5.244], [9.85, 6.064, 7.563], [6.128, 7.679, 9.566], [7.015, 2.218, 9.45], [1.784, 9.892, 9.453], [6.724, 6.075, 7.537], [6.677, 6.244, 9.141], [10.227, 4.522, 9.693], [3.349, 4.126, 9.882], [1.687, 4.574, 12.593], [9.876, 7.841, 5.598], [8.093, 5.905, 5.435], [3.96, 9.738, 14.457], [2.8, 4.302, 5.364], [1.184, 4.244, 7.437], [8.298, 9.124, 13.569], [6.888, 1.639, 10.993], [1.502, 6.254, 9.242], [2.274, 1.847, 9.459], [4.835, 7.589, 11.942], [4.712, 4.063, 9.029], [5.639, 5.157, 9.736], [3.598, 0.368, 7.649], [8.024, 10.09, 8.393], [1.068, 6.897, 10.681], [7.068, 8.46, 14.418], [4.524, 2.376, 5.959], [1.084, 0.961, 5.728], [5.212, 10.276, 5.643], [9.383, 9.387, 5.839], [9.407, 8.961, 10.952], [8.681, 4.177, 11.889], [4.078, 2.406, 11.513], [1.238, 4.073, 5.825], [2.177, 0.593, 8.438], [4.113, 4.438, 7.616], [6.236, 9.642, 11.322], [6.049, 7.687, 5.629], [4.098, 9.213, 10.035], [2.629, 0.649, 5.247], [8.342, 9.442, 9.812], [6.518, 0.493, 12.074], [6.734, 9.429, 7.629], [9.28, 9.691, 7.444], [1.032, 0.646, 7.315], [7.95, 3.49, 9.48], [1.562, 3.248, 11.599], [2.147, 7.95, 11.241], [10.432, 10.447, 5.146], [4.257, 4.004, 6.059], [7.714, 0.164, 13.153], [8.62, 7.008, 16.614], [2.649, 9.381, 10.714], [10.202, 7.668, 10.388], [0.467, 5.274, 8.457], [3.64, 0.341, 13.325], [8.55, 8.313, 12.216], [2.8, 10.343, 12.043], [6.55, 6.152, 5.942], [5.816, 9.871, 22.865], [8.281, 8.452, 21.522], [3.266, 9.995, 22.978], [4.067, 6.819, 14.757], [1.071, 6.48, 15.901], [0.608, 1.15, 21.024], [4.76, 3.147, 13.296], [10.789, 10.023, 23.021], [10.117, 1.448, 22.668], [2.956, 1.789, 16.871], [0.594, 8.259, 21.017], [0.586, 3.762, 16.806], [9.884, 4.786, 22.535], [10.27, 10.18, 11.455], [0.623, 1.33, 15.126], [9.154, 2.697, 19.578], [8.655, 10.277, 16.882], [0.54, 4.901, 20.866], [3.377, 6.652, 22.906], [8.305, 4.6, 21.351], [8.869, 1.102, 18.472], [0.881, 3.111, 22.815], [8.75, 6.478, 22.996], [7.037, 10.056, 21.295], [2.861, 6.762, 19.292], [1.482, 3.032, 19.364], [5.539, 5.352, 20.819], [4.098, 4.938, 19.138], [5.845, 1.396, 21.059], [1.446, 7.38, 17.583], [4.52, 8.335, 22.416], [2.21, 3.107, 21.289], [10.559, 10.142, 16.083], [3.033, 8.362, 21.002], [1.922, 10.058, 21.372], [3.978, 3.769, 15.082], [4.572, 1.148, 22.669], [2.24, 1.338, 18.562], [0.368, 0.943, 17.868], [9.942, 8.127, 22.573], [0.69, 6.538, 22.877], [7.595, 6.702, 19.311], [3.111, 4.9, 21.061], [8.011, 10.083, 19.467], [6.098, 1.839, 23.677], [1.912, 2.817, 15.484], [1.664, 8.99, 15.987], [8.968, 3.058, 23.377], [7.246, 6.427, 21.478], [10.373, 4.131, 18.828], [8.356, 0.968, 21.947], [6.56, 8.586, 17.281], [4.64, 5.036, 22.57], [5.574, 2.011, 19.065], [6.687, 2.759, 13.785], [7.067, 1.754, 17.837], [10.393, 8.668, 17.837], [3.797, 3.112, 22.739], [2.291, 9.888, 19.272], [3.845, 2.952, 19.435], [3.396, 5.145, 17.362], [5.869, 6.864, 22.852], [3.05, 1.244, 21.147], [2.004, 6.562, 21.308], [9.916, 5.378, 16.045], [5.525, 8.67, 20.576], [6.329, 4.391, 23.357], [5.904, 4.119, 18.585], [4.033, 8.872, 19.036], [10.707, 6.043, 18.375], [8.386, 8.383, 18.148], [7.158, 2.905, 22.437], [4.625, 0.314, 18.623], [8.731, 4.454, 17.542], [10.056, 1.718, 12.701], [3.276, 8.38, 15.421], [9.589, 9.458, 14.454], [6.286, 0.384, 15.732], [3.295, 4.862, 12.696], [4.486, 6.258, 12.998], [1.098, 4.075, 14.01], [7.571, 4.353, 13.378], [3.1, 1.742, 13.93], [8.704, 5.034, 14.58], [6.947, 7.398, 15.875], [5.219, 0.826, 13.028], [6.152, 5.825, 16.442], [4.413, 5.341, 15.9], [3.65, 8.138, 17.257], [5.82, 5.012, 13.137], [7.209, 5.303, 18.002]]}, "run_times": ["melt and quench of 2 cells with the learned potential PET-MAD, 64 runs (163 atoms): 2,168 to 7,586 s each on 4 vCPUs (AMD EPYC, Intel Xeon).", "r²SCAN relaxation, 128 runs (163 atoms): 116 to 710 s each on 16 vCPUs (AMD EPYC, Intel Xeon).", "HSE06 single point, 4 runs (163 atoms): 454 to 679 s each on 16 vCPUs (AMD EPYC)."]}